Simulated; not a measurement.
{"formula": "SrIn2As2", "space_group": "P6_3/mmc", "property": "the elastic constants, and the bulk, shear and Young's moduli", "method": {"name": "small strains, starting from the crystal as relaxed in revPBE", "program": "our DFT code", "run_in": "revPBE", "as_run": ["Our DFT code strained the relaxed crystal, in revPBE."], "in_general": "The cell is strained slightly along each independent direction, its atoms are relaxed, and the elastic constants are read from the stresses, in the ground state's own method and magnetic order. The moduli are Hill's means for a dense polycrystal at 0 K. They say how a perfect crystal gives at first, and nothing of when it yields or breaks. Our DFT code, VASP or ABINIT gives the forces and stresses, and our own scripts fit the constants to them. Outside our DFT code they also relax the atoms, and they correct VASP's stress for its cutoff."}, "notes": ["Our DFT code strained the relaxed crystal, in revPBE."], "values": {"bulk_modulus_in_GPa": 39, "shear_modulus_in_GPa": 27, "Young's_modulus_in_GPa": 65}, "structure": {"cell": {"a": 4.339, "c": 18.504}, "sites": [["Sr", "2a", 0, 0, 0], ["In", "4f", "1/3", "2/3", 0.1727], ["As", "4f", "1/3", "2/3", 0.6085]], "relaxed_in": "revPBE", "starting_structure": "a calculated one from the Materials Project"}, "notes_on_the_results": {"notes": ["Elastic constants in GPa (atoms relaxed under strains of about 1%, x along a and y in the plane of a and b): C₁₁ = 75.5, C₁₂ = 18.7, C₁₃ = 21.5, C₃₃ = 77.1, C₄₄ = 25.1.", "A polycrystal, by Hill's mean: bulk modulus 39.0 GPa, shear modulus 26.8 GPa, Young's modulus 65.4 GPa, Poisson's ratio 0.22."]}, "run_times": {"this_calculation": ["Our DFT code, revPBE relaxation in a fixed cell for the elastic constants, 5 runs (10 atoms, 1,024 k-points): from 25 s to 1.9 min (both of those: 4 steps) on 16 vCPUs, summing to 4.4 min.", "Our DFT code, revPBE single point for the elastic constants (10 atoms, 1,024 k-points): 18 s on 4 vCPUs (AMD EPYC).", "Together these used 72 vCPU-minutes."]}}